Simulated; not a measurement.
{"formula": "Cs2RbRhCl6", "space_group": "Fm-3m", "property": "orbital make-up of the electronic states", "method": {"name": "r²SCAN+rVV10, with Löwdin's projections of the states", "program": "our DFT code", "known_error": "In our tests on 61 crystals, our DFT code and VASP agreed within 0.05 eV on a centre and 1 point on a share nine times in ten, but another choice of orbitals often changes a share by 10 to 60% of itself, and typically moves a centre by 0.1 eV, or by 0.3 for an early metal's d and 0.7 for a metal's p."}, "notes": ["Our DFT code projects the states on free atoms' orbitals, made orthogonal by Löwdin's method, and our own script averages over energy, so counts and shares are approximate.", "A shell's centre is the mean energy of the middle 80% of its filled states, over all its element's atoms, and its marks are the means around their 10% and 90% points. Its count includes its share of the bonds, so a formally empty shell has one too.", "Energies are from the valence-band top, and states are counted down to −12 eV, or −17 for Cs 5p, Rb 4p and Cl 3p. A shell may have gaps between its marks, so its centre is a mean and needn't be a level. Weight in a distant band can pull a mark far out, and the centre too.", "The shares of the highest filled and the lowest empty state are means over any states that are degenerate with them. Those within 0.3 eV can differ, since a flatter band nearby can outweigh that state.", "The rest of the states lies in shells that aren't named, such as most elements' outer s, or in no orbital, as between the atoms. Most metals' empty p shells aren't projected on, so their neighbours' counts and shares take in part of that weight.", "The empty d shell of Cs isn't projected on, so the other atoms' shares take in part of that weight.", "These states are calculated without spin–orbit coupling, which would split Cs 5p and Rb 4p.", "The remaining notes are on the crystal's structure and ground state.", "In our tests on compounds of Rh, Ir, Pd, Pt or Au with oxygen or a halogen, the gap in r²SCAN+rVV10 was typically 30 to 50% narrower than HSE06's, which may itself be too wide."], "structure": {"cell": {"a": 10.718}, "sites": [["Cs", "8c", 0.25, 0.25, 0.25], ["Rb", "4a", 0, 0, 0], ["Rh", "4b", 0.5, 0.5, 0.5], ["Cl", "24e", 0.2815, 0, 0]], "relaxed_in": "r²SCAN+rVV10", "starting_structure": "a calculated one from the Alexandria database"}, "values": {"filled_shells": {"Cs 5p": {"electrons_per_atom": 6.0, "centre_eV": -6.99, "lower_mark_eV": -7.1, "upper_mark_eV": -6.9}, "Rb 4p": {"electrons_per_atom": 6.0, "centre_eV": -9.61, "lower_mark_eV": -9.6, "upper_mark_eV": -9.3}, "Rh 4d": {"electrons_per_atom": 7.6, "centre_eV": -1.9, "lower_mark_eV": -4.1, "upper_mark_eV": -0.1}, "Cl 3p": {"electrons_per_atom": 5.6, "centre_eV": -2.21, "lower_mark_eV": -4.0, "upper_mark_eV": -0.8}}, "shares_within_0.3_eV_of_the_valence_band_top_percent": {"Rh 4d": 63, "Cl 3p": 34, "the rest": 3}, "shares_within_0.3_eV_of_the_conduction_band_bottom_percent": {"Rh 4d": 51, "Cl 3p": 38, "the rest": 10}, "shares_of_the_highest_filled_state_percent": {"Rh 4d": 62, "Cl 3p": 37, "the rest": 1}, "shares_of_the_lowest_empty_state_percent": {"Rh 4d": 52, "Cl 3p": 33, "the rest": 15}}, "ground_state": {"method": "r²SCAN+rVV10", "program": "our DFT code", "energy_above_hull_meV_per_atom": 12, "magnetic_order": "none"}, "notes_on_the_results": {"notes": ["The highest energy at which Cs 5p holds most of the states is −6.89 eV, and the next band begins 2.35 eV above that. The highest energy at which Rb 4p holds most of the states is −9.59 eV, and the next band begins 2.45 eV above that."]}, "run_times": {"this_property": ["Our DFT code, r²SCAN+rVV10 single point with density of states (10 atoms, 4×4×4 k-mesh, 9×9×9 k-mesh for the density of states): 11 s on 16 vCPUs (Intel Xeon)."]}}